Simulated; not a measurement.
{"title": "On α-AlF₃(01-12) at its fivefold site, one Al atom takes 3 HCOO in exchange for the surface's halide", "sort": "ligand exchange", "process": "A model of a step in thermal atomic layer etching. Materials and reagents are varied systematically, so this pair needn't be a known or workable etch.", "surface": "α-AlF₃(01-12) at its fivefold site. The reacting atom is one of the top Al atoms, chosen for its low coordination. It starts with 5 F as neighbours, of which no F is terminal.", "notation": "Each energy is that of its equation's right side less the left, so it's negative where energy is released. What isn't in square brackets is a gas.", "series": [{"series": "On fluorides and fluorinated surfaces, a metal atom takes 3 HCOO in exchange for the surface's halide", "what_changes": "the surface", "here": "α-AlF₃(01-12) at its fivefold site"}, {"series": "On surfaces of AlF₃, a metal atom takes 3 HCOO in exchange for the surface's halide", "what_changes": "the face or the site", "here": "α-AlF₃(01-12) at its fivefold site"}, {"series": "On the fivefold site of the (01-12) face of a trifluoride of corner-sharing octahedra, a metal atom takes 3 HCOO in exchange for the surface's halide", "what_changes": "the compound", "here": "AlF₃"}, {"series": "On α-AlF₃(01-12) at its fivefold site, one Al atom takes 3 of an anionic ligand in exchange for the surface's halide", "what_changes": "the ligand", "here": "HCOO"}, {"series": "On α-AlF₃(01-12) at its fivefold site, one Al atom takes one HCOO after another", "what_changes": "their number", "here": 3}, {"series": "On fluorides and fluorinated surfaces, a metal atom takes as many HCOO as its valence", "what_changes": "the surface", "here": "α-AlF₃(01-12) at its fivefold site"}], "method": {"slab": "The slab was cut from the crystal, at r²SCAN+rVV10's lattice, as a stoichiometric and nonpolar one whose ending the learned potential PET-MAD chose. Both its sides were relaxed in r²SCAN+rVV10 before its lowest atoms were held. For this record DFT relaxed all but the 56 held atoms of the slab's 192 (Al₄₈F₁₄₄), in a periodic cell of 13.87 by 13.87 Å at 88° (1.92 nm²) that is 30 Å high.", "dft": "Plane-wave PAW DFT in our DFT code, with a cutoff of 570 eV (around which the plane waves fade out), the Γ point alone, Gaussian smearing of 0.02 eV and a dipole correction. Each gas is one molecule in a box, at the same cutoff. Structures were converged on r²SCAN+rVV10's own forces, to 0.03 eV/Å unless a doubt says otherwise, by our optimiser, in which a learned potential only chooses the next point. Each energy is then a single point with a search for lower electronic states, magnetic ones included. The values in HSE06-D3(BJ), rev-vdW-DF2, RPBE and ωB97M-V are such single points on r²SCAN+rVV10's structures, and not those methods' own minima or saddles. RPBE has no dispersion term, so can put a state that dispersion binds, as it does a large adsorbed molecule, far too high.", "search": "Each changed surface was searched with the potential PET-MAD-S 1.6, learned from r²SCAN without spin, with D3(BJ) added, in 432 to 576 relaxations from random starts, short hot dynamics, ligands placed anew and hops of anions. Only forms in which every ligand is whole and bonded to the reacting atom, and no other metal atom has moved by over 1.6 Å, were counted. Those counts include a deeper search, from new starts and with more moves of anions, for the surface with 2 HCOO on its Al atom and 2 F fewer, the surface with 3 HCOO on its Al atom and 3 F fewer and the surface without its Al atom and 3 F. For the surface with 3 HCOO on its Al atom and 3 F fewer, DFT also relaxed a form that was found from another start. The vacancy was also searched without the limit on moves. More starts were then made from these states' forms and their relatives' (with other ligands, or more or fewer, on this slab or a like one), and most were first relaxed and ranked with a second learned potential. Such a start led DFT to the given form of [the surface without its Al atom and 3 F, with its other metal atoms free to change sites]. This record's counts and times leave out that ranking, and the starts that weren't kept. Molecules' shapes and spins were searched with the learned potential OrbMol-v2. DFT relaxed the lowest one or few of each, and its own lowest is given. A lower form may exist.", "crystal": "The bulk crystal is AlF₃ in the space group R-3c, relaxed in r²SCAN+rVV10, with a 5×5×5 mesh of k-points."}, "known_errors": ["This sort missed our check against the temperatures at which chlorosilanes and TiCl₄ begin to etch fluoride powders, which tests only an order. Over 17 cases, the energy of an atom's whole removal from one flat face in r²SCAN+rVV10 put 28 of 38 like pairs (74%) in the measured order, where the mark was 75% and chance gives 50%. Those cases rest on seven slabs, and no other ligand or sort of surface was tested.", "A search with twice the effort and another seed led DFT to a form of one of the changed surfaces over 0.1 eV lower in 11 of 46 repeated cases (by up to 1.33 eV). Those repeats were made without any deeper search. On halides, slabs with 1.5 to 2.1 times the atoms changed 12 cases' energies by 0.076 eV on average (2.1% of their mean size), and by at most 0.22. VASP, on the same structures and where it found the same total moments, changed 26 cases' energies by 0.035 eV on average (1.3% of their mean size), and by at most 0.18. A finer k-mesh changed 24 cases' energies by 0.007 eV on average (0.2% of their mean size), and by at most 0.08.", "With two or more ligands on the atom, one search alone can miss a far lower form. ", "Molecules and crystals passed our check of the changes between like cases, against measured or tabulated enthalpies, which include the vibrations that these energies lack. r²SCAN+rVV10's mean errors, with their shares of the enthalpies' mean size, were 0.17 eV (5%) for 19 sublimations of halides, 0.10 eV (9%) for 13 gaseous dimers and adducts, 0.31 eV (33%) for 9 gas reactions that each exchange two to four F for Cl (half of it from InF₃ alone) and 0.33 eV (35%) for 4 reactions that form gaseous acetylacetonates. In the first two groups its values mostly lie above the enthalpies. On r²SCAN+rVV10's structures the four shares were 4, 8, 50 and 52% in HSE06-D3(BJ); 11, 10, 39 and 46% in rev-vdW-DF2; 43, 42, 41 and 53% in RPBE; 4, 5, 35 and 24% in ωB97M-V.", "Energies are electronic ones, extrapolated to no smearing, with no zero-point, thermal or entropy terms and no spin–orbit coupling. They hold for this slab and coverage, and the slab's size wasn't varied for this case.", "These are differences between minima. No barrier was calculated, nor any decomposition of the ligands, and each gas is the one written molecule, though some would condense or form larger ones."], "values": [{"quantity": "energy to take up the last ligand from its acid", "definition": "[the surface with 2 HCOO on its Al atom and 2 F fewer] + HCOOH → [the surface with 3 HCOO on its Al atom and 3 F fewer] + HF", "eV": {"r²SCAN+rVV10": 0.67, "HSE06-D3(BJ)": 0.74, "rev-vdW-DF2": 0.78, "ωB97M-V": 0.63}}, {"quantity": "energy for the atom to leave with its ligands", "definition": "[the surface with 3 HCOO on its Al atom and 3 F fewer] → [the surface without its Al atom and 3 F] + Al(HCOO)₃", "eV": {"r²SCAN+rVV10": 5.84, "HSE06-D3(BJ)": 5.14, "rev-vdW-DF2": 4.76, "ωB97M-V": 5.74}}, {"quantity": "energy for the atom to leave as its plain halide", "definition": "[the starting surface] → [the surface without its Al atom and 3 F] + AlF₃", "eV": {"r²SCAN+rVV10": 5.7, "HSE06-D3(BJ)": 5.23, "rev-vdW-DF2": 4.76, "RPBE": 3.24, "ωB97M-V": 5.46}, "agreement": "The 4 methods with dispersion agree on the sign, and span 0.94 eV, or 16% of r²SCAN+rVV10's value. RPBE, without dispersion, has the same sign as r²SCAN+rVV10."}, {"quantity": "energy of the whole removal from this site", "definition": "[the starting surface] + 3 HCOOH → [the surface without its Al atom and 3 F] + Al(HCOO)₃ + 3 HF", "eV": {"r²SCAN+rVV10": 5.49, "HSE06-D3(BJ)": 5.08, "rev-vdW-DF2": 4.77, "RPBE": 3.61, "ωB97M-V": 5.28}, "agreement": "The 4 methods with dispersion agree on the sign, and span 0.72 eV, or 13% of r²SCAN+rVV10's value. RPBE, without dispersion, has the same sign as r²SCAN+rVV10."}, {"quantity": "energy of the vacancy's healing", "definition": "[the surface without its Al atom and 3 F] → [the surface without its Al atom and 3 F, with its other metal atoms free to change sites]", "eV": {"r²SCAN+rVV10": -0.71, "HSE06-D3(BJ)": -0.54, "rev-vdW-DF2": -0.72, "RPBE": -0.78, "ωB97M-V": -0.74}, "agreement": "The 4 methods with dispersion agree on the sign, and span 0.20 eV, or 28% of r²SCAN+rVV10's value. RPBE, without dispersion, has the same sign as r²SCAN+rVV10."}, {"quantity": "energy of the whole removal from the bulk crystal", "definition": "[one Al atom's share of the bulk crystal] + 3 HCOOH → Al(HCOO)₃ + 3 HF", "eV": {"r²SCAN+rVV10": 3.22, "HSE06-D3(BJ)": 2.98, "rev-vdW-DF2": 2.85, "RPBE": 2.19, "ωB97M-V": 3.07}, "agreement": "The 4 methods with dispersion agree on the sign, and span 0.37 eV, or 11% of r²SCAN+rVV10's value. RPBE, without dispersion, has the same sign as r²SCAN+rVV10."}], "notes": ["In the search for the surface with 2 HCOO on its Al atom and 2 F fewer, the learned potential met a form 1.17 eV below its own lowest, in which a ligand was no longer bonded to the reacting atom, and which DFT didn't calculate. That form was passed over, so the state may be metastable.", "In the search for the surface with 3 HCOO on its Al atom and 3 F fewer, the learned potential met a form 2.09 eV below the given one, in which a ligand was no longer bonded to the reacting atom, and which DFT didn't calculate. That form was passed over, so the state may be metastable.", "With 3 HCOO, 1 of the surface's own F has gone to a new site, and that state's energy includes this, on which the methods can differ much.", "The energies of leaving and removal are to the vacancy at the atom's own site. Adding the energy of healing gives them once its neighbours have moved."], "states": {"about": "All of these are r²SCAN+rVV10's, unless a key names another method. An atom's number is its place in the cell, and a bonded neighbour is any atom within about 1.3 times the sum of the covalent radii. A slab's gap and edges are those of the whole thin slab at its k-points, surface states and underside included, so they aren't the material's own. Where a molecule has no bound empty level, its LUMO is a state of its box. The dipole is the whole cell's, and is positive where its positive end is on top. Numbers differ from state to state. Positions are those of the reacting atom, its ligands and their bonded neighbours, or of the atoms around a vacancy, with the vacuum along +z.", "each": [{"state": "the starting surface", "formula": "Al₄₈F₁₄₄", "bonded_neighbours_Å": {"Al16": "F102 1.73, F103 1.75, F101 1.76, F100 1.76, F104 1.76"}, "bonds_that_tie_it_to_the_surface_Å": {"Al16": [1.73, 1.75, 1.76, 1.76, 1.76]}, "bader_charges_e": {"Al16": 2.66}, "gap_eV": {"r²SCAN+rVV10": 6.76, "HSE06-D3(BJ)": 8.2}, "band_edges_from_the_vacuum_eV": {"r²SCAN+rVV10": {"highest_filled": -10.18, "lowest_empty": -3.42}, "HSE06-D3(BJ)": {"highest_filled": -11.37, "lowest_empty": -3.17}}, "dipole_e_Å": 0.0, "positions_Å": "Al16 10.92 3.88 14.53; F100 12.66 4.09 14.42; F101 10.80 5.52 15.13; F102 10.51 4.20 12.88; F103 9.29 3.56 15.10; F104 11.20 2.14 14.41"}, {"state": "the surface with 2 HCOO on its Al atom and 2 F fewer", "formula": "Al₄₈C₂H₂O₄F₁₄₂", "bonded_neighbours_Å": {"Al16": "F100 1.78, F102 1.78, F101 1.82, F103 1.84, O193 1.87, O195 1.99"}, "bonds_that_tie_it_to_the_surface_Å": {"Al16": [1.78, 1.78, 1.82, 1.84]}, "ligands'_bonds_to_metal_atoms_Å": ["HCOO: O191–Al18 1.84, O193–Al16 1.87", "HCOO: O195–Al15 2.01, O195–Al16 1.99, O197–Al31 1.92"], "rise_from_its_starting_place_Å": 0.21, "bader_charges_e": {"Al16": 2.65, "O191": -1.35, "O193": -1.34, "O195": -1.4, "O197": -1.29, "sum over the ligands": -1.69}, "gap_eV": {"r²SCAN+rVV10": 5.73, "HSE06-D3(BJ)": 7.45}, "dipole_e_Å": 0.91}, {"state": "the surface with 3 HCOO on its Al atom and 3 F fewer", "formula": "Al₄₈C₃H₃O₆F₁₄₁", "other_starts_relaxed_by_dft_lie_higher_by_eV": [0.72, 0.72, 0.8, 1.01], "bonded_neighbours_Å": {"Al16": "F102 1.74, F101 1.81, F103 1.84, O200 1.88, O194 1.92, O192 1.95"}, "bonds_that_tie_it_to_the_surface_Å": {"Al16": [1.74, 1.81, 1.84]}, "ligands'_bonds_to_metal_atoms_Å": ["HCOO: O190–Al31 1.90, O192–Al15 2.13, O192–Al16 1.95", "HCOO: O194–Al16 1.92, O196–Al18 1.84", "HCOO: O198–Al45 1.91, C199–Al45 2.31, O200–Al16 1.88, O200–Al45 2.02"], "rise_from_its_starting_place_Å": 0.32, "bader_charges_e": {"Al16": 2.64, "O190": -1.3, "O192": -1.4, "O194": -1.35, "O196": -1.35, "O198": -1.27, "O200": -1.4, "sum over the ligands": -2.55}, "gap_eV": {"r²SCAN+rVV10": 4.9, "HSE06-D3(BJ)": 6.6}, "band_edges_from_the_vacuum_eV": {"r²SCAN+rVV10": {"highest_filled": -8.65, "lowest_empty": -3.75}, "HSE06-D3(BJ)": {"highest_filled": -9.8, "lowest_empty": -3.21}}, "dipole_e_Å": 1.14, "positions_Å": "Al15 11.11 7.50 14.75; Al16 10.85 3.83 14.85; Al18 10.86 0.44 14.80; Al31 7.72 7.27 14.64; Al45 14.59 3.81 14.79; F101 10.78 4.23 13.08; F102 9.18 3.34 14.79; F103 11.32 2.13 14.33; O190 8.51 6.68 16.26; C191 9.46 5.91 16.38; O192 10.33 5.63 15.42; H193 9.63 5.42 17.34; O194 10.84 3.20 16.65; C195 10.65 2.06 17.16; O196 10.60 0.96 16.54; H197 10.52 2.01 18.24; O198 14.22 4.29 16.61; C199 13.06 4.60 16.34; O200 12.65 4.27 15.13; H201 12.40 5.12 17.03"}, {"state": "HCOOH", "formula": "CH₂O₂", "bonded_neighbours_Å": {"H1": "O2 0.97"}, "bader_charges_e": {"H1": 0.59, "O4": -1.21}}, {"state": "HF", "formula": "HF", "bonded_neighbours_Å": {"H1": "F2 0.92"}, "bader_charges_e": {"H1": 0.72, "F2": -0.72}}, {"state": "the surface without its Al atom and 3 F", "formula": "Al₄₇F₁₄₁", "other_starts_relaxed_by_dft_lie_higher_by_eV": [0.11, 0.18, 0.31], "bonded_neighbours_Å": {"F100": "Al14 1.70", "F101": "Al17 1.64", "Al35": "F176 1.64, F146 1.74, F91 1.78, F103 1.85, F141 1.87", "Al15": "F174 1.64, F98 1.77, F97 1.80, F99 1.82, F137 1.84", "Al44": "F179 1.64, F171 1.72, F166 1.77, F167 1.85, F172 1.88", "F99": "Al43 1.78, Al15 1.82", "Al43": "F170 1.73, F168 1.75, F172 1.76, F169 1.77, F99 1.78"}, "gap_eV": {"r²SCAN+rVV10": 6.02, "HSE06-D3(BJ)": 7.42}, "dipole_e_Å": 0.46, "positions_Å": "Al15 11.12 7.30 14.75; Al17 10.87 0.34 14.80; Al35 7.53 3.87 14.70; Al43 14.56 7.33 14.50; Al44 14.53 3.80 14.86; F99 12.89 7.02 15.03; F100 10.51 4.28 12.85; F101 11.01 1.89 15.33"}, {"state": "Al(HCOO)₃", "formula": "AlC₃H₃O₆", "bonded_neighbours_Å": {"Al1": "O4 1.92, O8 1.92, O2 1.92, O12 1.92, O10 1.92, O6 1.92, C3 2.24, C7 2.24, C11 2.24"}, "bader_charges_e": {"Al1": 2.58, "O2": -1.32, "O4": -1.32, "O6": -1.32, "O8": -1.32, "O10": -1.32, "O12": -1.32}, "homo_lumo_gap_eV": {"r²SCAN+rVV10": 6.52, "HSE06-D3(BJ)": 7.87}, "positions_Å": "Al1 7.97 8.92 8.78; O2 8.67 9.26 10.54; C3 9.78 9.48 9.98; O4 9.84 9.38 8.72; H5 10.66 9.76 10.57; O6 6.33 8.06 9.29; C7 6.94 6.96 9.16; O8 8.16 7.00 8.81; H9 6.44 6.01 9.34; O10 7.57 9.13 6.91; C11 7.20 10.31 7.20; O12 7.28 10.67 8.41; H13 6.82 10.99 6.43"}, {"state": "AlF₃", "formula": "AlF₃", "bonded_neighbours_Å": {"Al1": "F4 1.63, F3 1.63, F2 1.63"}, "bader_charges_e": {"Al1": 2.6, "F4": -0.87}}, {"state": "the surface without its Al atom and 3 F, with its other metal atoms free to change sites", "formula": "Al₄₇F₁₄₁", "other_starts_relaxed_by_dft_lie_higher_by_eV": [0.34, 0.46, 0.76, 0.89], "bonded_neighbours_Å": {"Al44": "F101 1.77, F100 1.78, F99 1.81, F91 1.90, F102 1.93, F142 1.97", "F102": "Al17 1.89, Al44 1.93", "F99": "Al44 1.81, Al15 1.90", "F100": "Al44 1.78, Al14 1.80", "F101": "Al44 1.77, Al35 1.84", "Al33": "F171 1.63, F148 1.77, F147 1.80, F172 1.81, F166 1.89"}, "gap_eV": {"r²SCAN+rVV10": 6.68, "HSE06-D3(BJ)": 8.1}, "dipole_e_Å": 0.27}]}, "run_times": ["r²SCAN+rVV10 relaxation in our DFT code, with the learned potential PET-MAD choosing the steps, 16 runs (188 to 201 atoms): 57 to 266 s each on 16 vCPUs (AMD EPYC, AMD EPYC 9755, Intel Xeon, Intel Xeon 6975P-C).", "r²SCAN+rVV10 single point in our DFT code, with a search for lower electronic states, 16 runs (188 to 201 atoms): 75 to 415 s each on 16 vCPUs (AMD EPYC, AMD EPYC 9755, AMD EPYC 9R45, Intel Xeon, Intel Xeon 6975P-C, Intel Xeon Platinum 8259CL).", "search for low forms with the learned potential PET-MAD and D3(BJ), 7 runs (188 to 201 atoms): 2,380 to 7,640 s each on 16 vCPUs (AMD EPYC, Intel Xeon).", "search for low forms with the learned potential PET-MAD and D3(BJ), 3 runs (188 to 192 atoms): 2,976 to 3,801 s each on 32 vCPUs (AMD EPYC).", "rev-vdW-DF2 single point in our DFT code, with a search for lower electronic states, 5 runs (188 to 201 atoms): 57 to 162 s each on 16 vCPUs (AMD EPYC, AMD EPYC 9755, Intel Xeon).", "RPBE single point in our DFT code, with a search for lower electronic states, 5 runs (188 to 201 atoms): 40 to 155 s each on 16 vCPUs (AMD EPYC, AMD EPYC 9755).", "HSE06-D3(BJ) single point in our DFT code, with a search for lower electronic states, 2 runs (188 to 192 atoms): 16 to 24 s each on one H200.", "ωB97M-V single point in our DFT code, with a search for lower electronic states, 2 runs (188 to 192 atoms): 45 to 52 s each on one H200.", "HSE06-D3(BJ) single point in our DFT code, with a search for lower electronic states (198 atoms): 616 s on 16 vCPUs (AMD EPYC).", "a run of our DFT code that needed more memory (198 atoms): 1,012 s on 16 vCPUs (Intel Xeon).", "ωB97M-V single point in our DFT code, with a search for lower electronic states (198 atoms): 1,504 s on 32 vCPUs (Intel Xeon).", "HSE06-D3(BJ) single point in our DFT code, with a search for lower electronic states, 2 runs (188 to 201 atoms): 25 to 29 s each on one H100.", "ωB97M-V single point in our DFT code, with a search for lower electronic states, 2 runs (188 to 201 atoms): 46 to 55 s each on one H100.", "search for a molecule's low forms with the learned potential OrbMol-v2, 4 runs (2 to 13 atoms): 11 to 40 s each on 8 vCPUs (AMD EPYC).", "r²SCAN+rVV10 relaxation of a molecule in our DFT code, with the learned potential OrbMol-v2 choosing the steps, 4 runs (2 to 13 atoms): 12 to 40 s each on 16 vCPUs (AMD EPYC).", "r²SCAN+rVV10 single point of a molecule in our DFT code, with a search for lower electronic states, 4 runs (2 to 13 atoms): 29 to 101 s each on 8 vCPUs (AMD EPYC).", "rev-vdW-DF2 single point of a molecule in our DFT code, with a search for lower electronic states, 4 runs (2 to 13 atoms): 18 to 66 s each on 8 vCPUs (AMD EPYC).", "RPBE single point of a molecule in our DFT code, with a search for lower electronic states, 4 runs (2 to 13 atoms): 9 to 40 s each on 8 vCPUs (AMD EPYC).", "HSE06-D3(BJ) single point of a molecule in our DFT code, with a search for lower electronic states, 3 runs (2 to 5 atoms): 19 to 28 s each on 8 vCPUs (AMD EPYC).", "ωB97M-V single point of a molecule in our DFT code, with a search for lower electronic states, 3 runs (2 to 5 atoms): 63 to 72 s each on 8 vCPUs (AMD EPYC).", "HSE06-D3(BJ) single point of a molecule in our DFT code, with a search for lower electronic states (13 atoms): 14 s on one H200.", "ωB97M-V single point of a molecule in our DFT code, with a search for lower electronic states (13 atoms): 21 s on one H200.", "r²SCAN+rVV10 single point of the bulk crystal in our DFT code, with a search for lower electronic states (8 atoms): 4 s on 16 vCPUs (AMD EPYC).", "rev-vdW-DF2 single point of the bulk crystal in our DFT code, with a search for lower electronic states (8 atoms): 4 s on 16 vCPUs (AMD EPYC).", "RPBE single point of the bulk crystal in our DFT code, with a search for lower electronic states (8 atoms): 3 s on 16 vCPUs (AMD EPYC).", "HSE06-D3(BJ) single point of the bulk crystal in our DFT code, with a search for lower electronic states (8 atoms): 42 s on 16 vCPUs (AMD EPYC).", "ωB97M-V single point of the bulk crystal in our DFT code, with a search for lower electronic states (8 atoms): 23 s on one H200."]}